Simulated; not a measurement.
{"formula": "Na3BP2", "space_group": "P2_1/c", "property": "refractive index and optical absorption", "method": {"name": "r²SCAN by independent particles, moved to HSE06's gap, without excitons, local fields, phonons or spin–orbit coupling", "program": "dft", "known_error": "In our tests on 54 crystals with direct gaps over 1.2 eV, it missed the refractive index measured below the gap by 3% on average, while Abbe numbers were about a quarter too high, and absorption near the edge was often only half the measured."}, "notes": ["Local fields, which are strong in a molecule or a molecular ion, would lower the index most along its bonds, and can halve the birefringence.", "The onsets share the error of HSE06's gap. In our tests on 150 semiconductors to which it gave 1 to 4 eV, HSE06 missed the measured gap by 0.3 eV on average, and was up to about 1 eV too narrow in ionic ones.", "Coordinates of k are in the reciprocal axes of the conventional cell.", "The remaining notes are on the crystal's structure and ground state.", "The gap in r²SCAN is typically 20 to 30% too narrow, by our tests."], "values": {"refractive_index_at_long_wavelengths": 2.26, "electronic_permittivity": 5.12, "refractive_index_at_589_nm": 2.53, "refractive_index_at_589_nm_by_polarisation": {"at 5° from c": 2.1, "along b": 2.52, "nearly perpendicular to the bc plane": 2.89}, "birefringence_at_long_wavelengths": 0.533, "birefringence_at_589_nm": 0.787, "abbe_number": 5.2, "onset_of_direct_absorption_at_1_per_μm_eV": 2.85, "onset_above_band_gap_eV": 0.24, "onset_of_direct_absorption_at_10_per_μm_eV": 3.05, "direct_absorption_at_589_nm_per_μm": 0, "efficiency_of_an_ideal_solar_cell_0.5_μm_thick_by_direct_absorption_percent": 5.9}, "structure": {"cell": {"a": 6.97, "b": 9.227, "c": 9.112, "beta": 110.91}, "sites": [["Na", "4e", 0.2226, 0.0258, 0.3898], ["Na", "4e", 0.2417, 0.0676, 0.9761], ["Na", "4e", 0.2628, 0.7144, 0.1823], ["B", "4e", 0.226, 0.1715, 0.6821], ["P", "4e", 0.002, 0.7241, 0.3644], ["P", "4e", 0.4475, 0.0605, 0.732]], "relaxed_in": "r²SCAN", "starting_structure": "a measured one from the Crystallography Open Database"}, "ground_state": {"method": "r²SCAN", "program": "dft", "energy_above_hull_meV_per_atom": 6, "magnetic_order": "none"}, "notes_on_the_results": {"notes": ["Every transition is moved up by 0.37 eV, which makes the least direct gap 2.77 eV, as in HSE06. The band gap in HSE06 is 2.61 eV, and without phonons nothing is absorbed between the two.", "The transition across r²SCAN's least direct gap, at a point near k = (0.33, 0, 0), is weak: its Kane energy 2|p|²/m is 0.06 eV, as a mean over polarisations. The first transition at that point whose mean Kane energy is 1 eV or more lies 0.31 eV higher.", "The polarisations' onsets lie close together: their spread, from where one reaches 1 per μm to where all do, is 0.08 eV.", "Up to 10 eV, the mean ε₂, smoothed, has peaks of 10 at 3.5 eV, 4.6 at 5.3 eV and 6.0 at 7.5 eV.", "Sunlight (AM1.5G) offers 4.9 mA/cm² above the band gap of 2.61 eV, of which a film 500 nm thick on a mirror, with no reflection at its front, absorbs 2.8 by direct transitions. With only the radiative loss of a perfect absorber with that gap, a film's efficiency would be 5.9%.", "The remaining notes are on the crystal's structure and ground state.", "An estimate puts this formula's other structure higher. It rests on a stored DFT result in the DFT code's r²SCAN+rVV10, shifted by a fit to the scale of the DFT code's r²SCAN. Only the shift depends on a structure that a learned potential relaxed."]}, "run_times": {"this_property": ["HSE06 single point with band energies (24 atoms, 20 k-points, bands at 9 k-points): 35 s on 32 vCPUs (AMD EPYC).", "r²SCAN single point with independent-particle optics, 2 runs (24 atoms, 36 k-points): 32 s (1 k-point for the optics, 41 empty bands) and 15 min (102 empty bands) on 4 vCPUs (AMD EPYC).", "Together these used 80 vCPU-minutes."]}}